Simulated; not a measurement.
{"series": "The residual resistivity of metals with Ru on sites of the host, about 25 for each 100 of all the crystal's sites", "what_changes": "the host", "about": "These values are gathered from the members' own records, and the series may have further members that aren't given here. A pair of members is compared in the methods that have both. The methods disagree on it if two put it in opposite orders, each by more than any stated margin, and it's otherwise too close to tell if one is within that margin. Signs are counted likewise. A percentage is null where the mean size is within the margin. Agreement between methods doesn't show that they're right.", "quantities": [{"quantity": "the residual resistivity, in µΩ·cm", "methods_and_checks": ["The Kubo–Greenwood formula on plane-wave DFT in VASP, with our own extrapolation from an added scattering rate η to none, in three random supercells of about 200 sites, with their atoms at rest after relaxations by a learned potential and then PBEsol. The cells' scatter leaves a value unsure by several per cent or more, in all the methods alike, so close members' order is unsure. We didn't calculate whether a crystal would hold so much disorder. We compared about 680 of our results with about 3 defects for each 100 sites, in PBEsol, with the dilute limit by another method and program, which they needn't match exactly. In hosts with ample carriers, about 530 defects with no spin gave a median of 0.99 times that limit, with four fifths between 0.78 and 1.22 times, and all between 0.3 and 2.5. Another 70 weak scatterers, whose limit is under 5 µΩ·cm, gave 0.8 to 2.3 times, and 34 that were run with spin 0.2 to 1.9. In semimetals and other hosts with few carriers, 46 gave 0.1 to 3.3 times. That leaves out the cases that we call unresolved and ten whose guests lay in another place, and no larger amount was compared. The functionals share these errors, so their spread is no bound on them. This method narrowly passed its lab check on crystals. r²SCAN (or PBEsol, for three with moments) was off by a factor of 1.32 on average, where our limit for passing is 1.35, against the measured residual resistivities of 21 crystals with 2 to 26% of vacancies or solutes. It gave 0.6 to 1.3 times the measured value, but 3.5 times for one nitride whose perfect crystal is unstable. It put in the right order all ten pairs that differ only in amount, and whose measured values differ by over 20%. None had interstitials or exchanged atoms, and none was of NiAl, TiN, Ru, Mo, Rh or Ir."], "members": [{"member": "Ir (fcc), with 25.0 for each 100 of all its sites", "note": "Spin–orbit coupling, which these values lack, raised the resistivity of a lone defect of their sort by 55% in our other runs.", "r²SCAN": 2.8, "PBEsol": 2.7, "LDA": 2.6}, {"member": "Rh (fcc), with 25.0 for each 100 of all its sites", "r²SCAN": 8.6, "PBEsol": 8.2, "LDA": 8.2}], "agreement": {"margin": 2.0, "all methods": {"on_each_member's_sign": {"agree": 2, "disagree": 0}, "on_each_pair's_order": {"agree": 1, "disagree": 0}}, "PBEsol against r²SCAN": {"on_each_member's_sign": {"agree": 2, "disagree": 0}, "on_each_pair's_order": {"agree": 1, "disagree": 0}, "mean_difference": -0.25, "mean_absolute_difference_as_percent_of_the_mean_size": 4.4, "mean_absolute_difference_in_changes_between_members_as_percent_of_their_mean_size": 5.2}, "LDA against r²SCAN": {"on_each_member's_sign": {"agree": 2, "disagree": 0}, "on_each_pair's_order": {"agree": 1, "disagree": 0}, "mean_difference": -0.3, "mean_absolute_difference_as_percent_of_the_mean_size": 5.3, "mean_absolute_difference_in_changes_between_members_as_percent_of_their_mean_size": 3.4}}}]}